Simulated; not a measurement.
{"formula": "Mg2Ru2SnGe", "space_group": "P4mm", "property": "Mössbauer parameters", "of": {"nucleus": "99Ru"}, "method": {"name": "r²SCAN", "program": "dft", "known_error": "In our tests its isomer shifts missed 11 measured ones by 0.06 mm/s on average, of a range of 1.9."}, "notes": ["The parameters are for atoms at rest. Velocities are for the γ ray of 89.4 keV. The coupling is eQVzz, for the excited level's tabulated quadrupole moment Q of +231 mb (Stone, IAEA, INDC(NDS)-0833, 2021).", "The isomer shift is against Ru metal, from the density at the nucleus by a straight line that is fitted to the measured shifts of 11 sites. Four of those are complex ions, which we calculated in salts of our own choice. We haven't compared this nucleus's calculated couplings with measured ones.", "Spin–orbit coupling is left out, which can move the gradients at and beside Sn. In our tests it moved some heavy elements' by next to nothing, and Bi's in Bi₂Se₃ by over half."], "structure": {"cell": {"a": 4.257, "c": 6.173}, "sites": [["Mg", "1a", 0, 0, 0], ["Mg", "1b", 0.5, 0.5, 0.4107], ["Ru", "2c", 0.5, 0, 0.7179], ["Sn", "1a", 0, 0, 0.4603], ["Ge", "1b", 0.5, 0.5, 0.9254]], "relaxed_in": "r²SCAN", "starting_structure": "a calculated one from the Open Quantum Materials Database"}, "values": {"sites": {"Ru": {"isomer_shift_mm_per_s": -0.5, "quadrupole_coupling_mm_per_s": 0.41, "Vzz_1e21_V_per_m2": 5.24, "asymmetry": 0.0, "Vzz_axis": "along c"}}}, "ground_state": {"method": "r²SCAN", "program": "dft", "energy_above_hull_meV_per_atom": 16, "magnetic_order": "none"}, "notes_on_the_results": {"notes": ["By Löwdin's projections, Ru's d orbitals hold 7.74 electrons, and dxy + dx²−y² − (dxz + dyz)/2 − dz² is −0.26, with z along the axis of Vzz. These counts move charge from anions to cations, so they compare only between sites with like neighbours, and to about 0.03 electron. A positive imbalance makes Vzz more positive, but uneven p orbitals, which aren't counted, often outweigh it."]}, "run_times": {"this_property": ["r²SCAN single point with electric field gradients (6 atoms, 3,528 k-points): 17 s on 16 vCPUs (AMD EPYC).", "r²SCAN single point with electric field gradients (6 atoms, 1,694 k-points): 27 s on 4 vCPUs (AMD EPYC).", "r²SCAN single point (6 atoms, 768 k-points): 27 s on 4 vCPUs (AMD EPYC).", "Together these used 8.1 vCPU-minutes."]}}